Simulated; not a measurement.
{"formula": "SrMgSn", "space_group": "P6_3mc", "property": "band gap", "method": {"name": "HSE06, without phonons or spin–orbit coupling, but for the values that name the coupling", "program": "dft", "known_error": "In our tests HSE06 closed several narrow gaps, of up to 0.3 eV, and an optical one of 0.75 eV. A zero can also be false where the real crystal has a lower symmetry."}, "caution": "The crystal's structure or ground state is in some doubt; see the notes after the results.", "structure": {"cell": {"a": 5.005, "c": 8.252}, "sites": [["Sr", "2a", 0, 0, 0], ["Mg", "2b", "1/3", "2/3", 0.2177], ["Sn", "2b", "1/3", "2/3", 0.7879]], "relaxed_in": "r²SCAN", "starting_structure": "a calculated one from the Alexandria database"}, "values": {"band_gap_eV": 0.0, "band_gap_with_spin_orbit_eV": 0.0}, "ground_state": {"method": "r²SCAN", "program": "dft", "energy_above_hull_meV_per_atom": 51, "band_gap_eV": 0.0, "band_gap_with_spin_orbit_eV": 0.0, "magnetic_order": "none"}, "notes_on_the_results": {"notes": ["The valence and conduction bands overlap, by at least 0.14 eV.", "When HSE06 is made self-consistent with spin–orbit coupling, any gap is still under 0.05 eV.", "The remaining notes are on the crystal's structure and ground state.", "The crystal lies 51 meV per atom above another structure of this formula, a measured one (COD 1523525) in space group Pnma.", "The ground state's bands, in r²SCAN, touch or overlap only slightly, and that functional can close a real gap."]}, "run_times": {"this_property": ["HSE06 single point with band energies (6 atoms, 108 k-points, bands at 3 k-points): 12 s on 16 vCPUs (AMD EPYC).", "HSE06+SOC single point with band energies (6 atoms, 108 k-points, bands at 2 k-points): 1.7 min on 16 vCPUs (AMD EPYC).", "Together these used 31 vCPU-minutes."]}}